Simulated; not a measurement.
{"material": "amorphous Al₅₆Si₂₆Hf₁₈ oxynitride with 50% N", "nominal_atomic_percent": {"Al": 23.57, "Hf": 7.58, "N": 28.96, "O": 28.96, "Si": 10.94}, "how_its_cells_were_made": "The learned potential PET-MAD-S 1.6 cooled 6 melts of about 101 atoms (starting temperature 3700 to 4400 K) at 81 to 97 K/ps, with its pressure corrected to DFT's, to 45% of their starting temperature, and then to 300 K in a few ps. VASP, in r²SCAN+rVV10 without spin, then relaxed each glass's atoms and volume at 0 K. Springs kept the hot anions from pairing. So fast a quench leaves more disorder than a real glass has, and the composition may really crystallise or unmix.", "cell": "Number 1 of 6. One cell's values scatter about the glass's.", "atoms_in_the_cell": {"Al": 23, "Hf": 8, "N": 29, "O": 29, "Si": 11}, "structure": {"method": "A learned potential's quench, last relaxed in r²SCAN+rVV10 by our DFT code.", "cubic_cell_side_angstrom": 10.425, "positions_angstrom": {"Al": [[8.23, 2.94, 0.29], [1.83, 9.87, 7.72], [6.02, 2.56, 9.36], [3.08, 6.03, 0.34], [8.07, 7.99, 1.66], [4.93, 10.41, 8.08], [3.9, 4.39, 7.91], [4.32, 10.25, 3.94], [8.09, 0.04, 0.28], [1.24, 9.6, 4.61], [4.78, 2.36, 3.92], [5.14, 7.59, 7.44], [1.15, 4.28, 9.09], [6.08, 5.2, 5.22], [9.9, 1.42, 8.6], [5.9, 7.46, 3.11], [6.76, 5.8, 7.83], [8.77, 3.72, 4.7], [2.62, 8.41, 1.99], [3.85, 1.82, 6.75], [9.58, 9.25, 7.08], [3.59, 4.77, 3.13], [1.03, 3.11, 6.41]], "Hf": [[5.13, 0.3, 1.09], [1.44, 2.07, 3.84], [1.44, 1.1, 0.42], [6.69, 4.65, 2.32], [7.32, 1.39, 6.67], [3.49, 7.12, 4.77], [6.93, 8.84, 5.37], [0.29, 8.07, 10.39]], "N": [[2.8, 3.29, 6.96], [3.49, 7.08, 6.79], [9.5, 9.34, 1.05], [9.71, 8.11, 8.58], [9.34, 1.54, 10.34], [3.55, 1.6, 0.81], [8.16, 3.15, 6.32], [8.79, 0.38, 7.58], [8.56, 5.52, 7.77], [5.11, 8.63, 4.44], [7.37, 0.36, 4.93], [0.25, 3.86, 4.77], [5.9, 6.89, 8.98], [2.1, 8.28, 8.75], [0.51, 1.26, 2.23], [5.51, 1.67, 7.78], [7.71, 7.95, 3.57], [8.87, 7.74, 6.06], [7.85, 5.33, 4.36], [10.38, 3.26, 8.0], [6.75, 8.98, 0.63], [4.08, 7.59, 0.43], [4.98, 5.97, 3.76], [1.95, 9.49, 0.61], [2.65, 5.49, 8.93], [5.66, 1.11, 2.92], [6.51, 6.57, 1.5], [2.35, 5.6, 4.12], [3.73, 4.61, 1.31]], "O": [[10.24, 6.58, 4.05], [8.0, 2.68, 3.46], [3.22, 3.03, 3.52], [0.12, 5.29, 10.09], [4.08, 9.46, 2.27], [5.84, 9.22, 7.2], [6.5, 3.31, 0.81], [4.34, 9.82, 9.6], [0.75, 6.31, 7.21], [5.52, 4.66, 7.06], [2.17, 8.3, 3.75], [1.74, 6.97, 1.13], [10.15, 9.72, 3.79], [4.55, 1.26, 5.23], [1.9, 3.13, 10.2], [0.51, 4.78, 2.3], [2.54, 0.31, 4.09], [5.76, 3.73, 4.15], [7.69, 3.34, 8.96], [0.93, 1.52, 5.66], [3.34, 0.17, 7.28], [8.63, 4.37, 1.29], [6.61, 1.06, 10.23], [0.86, 9.33, 6.35], [8.19, 0.48, 2.29], [6.3, 6.79, 6.27], [9.41, 6.85, 1.23], [1.03, 0.57, 8.81], [4.48, 3.51, 9.43]], "Si": [[9.95, 5.32, 1.15], [3.15, 8.77, 10.01], [8.77, 3.86, 7.72], [7.29, 1.2, 3.47], [2.21, 6.8, 7.87], [9.57, 6.84, 7.46], [9.81, 10.41, 2.38], [5.86, 7.51, 0.16], [8.7, 6.85, 4.5], [3.49, 3.22, 0.35], [0.75, 5.25, 3.88]]}}, "density": {"method": "The volume that VASP's r²SCAN+rVV10 gave after the learned potential's quench.", "known_error": "It was 4% from the measured density (root mean square) in 45 oxide glasses and dense films.", "g_per_cm3": 4.73}, "thermal_conductivity": {"method": "Calculated by the harmonic theory of Allen and Feldman, in r²SCAN+rVV10 without spin, by our plane-wave PAW DFT code. That relaxed the cell's atoms again at its volume, to 0.003 eV/Å, and found its force constants by perturbation theory, at 500 eV and Γ. They were interpolated to 4×4×4 wavevectors, with the long-ranged forces of the Born charges. A mode's diffusivity sums its couplings to the others by the heat flux, and we gave that sum's delta function a Gaussian's standard deviation of 1.5 meV, which is four spacings of the lower half of the modes. The modes have Bose–Einstein statistics, and the structure is frozen at every temperature. Anharmonicity, the long free paths of sound waves, any electrons' heat and a film's interfaces are left out.", "known_error": "It usually reads low, and it failed its check on films. For about 55 bulk oxide glasses at room temperature, it gave a median 0.8 of the measured value, and 0.65 to 1.1 for eight in ten. About a quarter of those were measured as diffusivities, which we multiplied by our own heat capacities. For 19 oxide and nitride films the median was 0.8 too, but that range was 0.5 to 1.6, and it predicted the changes between one laboratory's films no better than assuming none. In–Zn and In–Ga–Zn oxides read 0.45 to 0.75, and no oxide of Hf or Zr could be checked. Other temperatures are nearly unchecked, and the cold values can be much lower still, as Si₃N₄'s was at 100 K.", "at_300_k_w_per_m_k": 1.04, "along_x_y_and_z_at_300_k_w_per_m_k": [1.06, 1.06, 1.0], "by_temperature_w_per_m_k": {"100 K": 0.392, "150 K": 0.618, "200 K": 0.798, "250 K": 0.935, "300 K": 1.04, "400 K": 1.17, "500 K": 1.25, "600 K": 1.3}}, "dielectric_response": {"method": "Perturbation theory in r²SCAN+rVV10 by our DFT code, on a shifted 2×2×2 mesh, with the ions' part from the harmonic modes at Γ. One soft mode can dominate that part in a cell.", "known_error": "These weren't themselves checked against measurements. In 356 oxide cells both constants were a median 2% above those of a method in VASP, whose static constant erred by about 25% against measured oxides. That one was 1.6 to 1.8 times too high for five of nine films with much La or Zr, and only 0.4 to 0.6 of the four highest measured constants, those of Nb₂O₅, SrTa₂O₆, LaLuO₃ and a bismuth borate.", "electronic_dielectric_constant": 4.03, "static_dielectric_constant": 11.4, "mean_born_charges_e": {"Al": 2.8, "Hf": 4.39, "N": -2.55, "O": -2.15, "Si": 3.35}}, "run_times": ["r²SCAN+rVV10 relaxation, perturbation theory with a field and Allen–Feldman sums in our DFT code (100 atoms): 392 s on 16 vCPUs (AMD EPYC)."]}